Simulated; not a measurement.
{"molecule": "PtMe2", "what": "How dimethylplatinum ionises, takes up an electron and breaks into ions, in the gas", "formula": "C2H6Pt", "ligands": {"Me": "methyl"}, "about": "Each species is calculated as one molecule in vacuum, in its lowest form found. Molecules are chosen to fill series, and some have never been made.", "series": ["The ions of MMe2, in the gas", "The ions of PtX2, in the gas", "The ions of PtMeₙ, in the gas", "Ions by the loss of Me from MMe2, in the gas", "Ions by the loss of X from PtX2, in the gas", "Ions by the loss of Me from PtMeₙ, in the gas"], "method": {"program": "PySCF 2.15.1, with density fitting. Our own code converges most of its orbitals, by direct minimisation, moves the atoms, and does some of its sums in a faster order.", "structures": "Relaxed in ωB97X-D3(BJ) and def2-TZVP (def2-SVP on C and H past 12 atoms), with core potentials beyond Kr, and with diffuse s and p functions for an anion. Differences of its forces gave the harmonic vibrations. Hirshfeld's charges and spins rest on spherical, spin-restricted Hartree–Fock atoms in their ground configurations, with fractional fillings.", "search": "A neutral's shapes, conformers and spins were searched with the learned potential OrbMol-v2, and then with DFT. Each ion was relaxed in its likely spins, first in def2-SVP, from the neutral's structure, from forms that the potential proposed and, with up to 8 atoms, from stretched and bent ones. It's the lowest form that any start reached, even if its bonds changed. Other isomers weren't searched for, and may lie lower.", "energies": "Differences of single points on those structures, with all electrons and scalar relativity (X2C), in x2c-TZVPPall with diffuse s, p and d functions (on H, x2c-TZVPall with a diffuse s). Each electronic state is the lowest found in ωB97X-D3(BJ), and the other methods start from it. Open shells are unrestricted, and so is a singlet where that was found to lower it. The main method is ωB97M-V, whose VV10 term is added after convergence, and B2GP-PLYP is a double hybrid. Each species has the spin that is lowest in ωB97M-V, unless all three other functionals put another lower. PBE0, and r²SCAN more so, tend to spread a hole or an extra electron too widely, which makes such ions too stable. An anion counts only if it holds its electron, in ωB97M-V and at its own structure, since the energy of one that doesn't depends on the basis.", "CCSD(T)": "On BHandHLYP's determinant of the same state, in x2c-QZVPPall with diffuse s to f functions (on H, x2c-TZVPPall with diffuse s and p). The empty orbitals are cut to the natural ones with fillings over about 10⁻⁴, and MP2 adds the rest. The valence is correlated, with the outer core of groups 1 to 12 and the filled d shell of groups 13 and 14. It isn't extrapolated to a complete basis.", "shared_terms": "Every method's value includes the same spin–orbit shift, from two-component X2C with Boettger's screening, in a split-valence basis, with 30% exact and 70% non-collinear Slater exchange, whose spin part is scaled where a transition metal's spin would otherwise change. In tests that scaling itself lowered a state by up to 0.14 eV (2% of an ionisation energy), and which states had it isn't recorded. The shift can also miss much of a degenerate level's lowering, which matters most in small radicals of heavy metals. Adiabatic values and thresholds are for 0 K, with the same unscaled zero-point energies. Vertical ones have none. An affinity is positive where the anion lies below the neutral.", "neutrals_whose_search_was_refined_in_PBE0-D3(BJ)_in_dft": ["PtMe2", "CH3"]}, "checks_against_measurements": ["On 24 measured vertical ionisation energies of transition metals' compounds (d⁰ and d¹⁰ halides and oxides, metallocenes and two carbonyls), ωB97M-V is off by a mean of 0.22 eV (2.3%), which passes the limit of 5% that was set beforehand, as do its trends. It had no case like this one, so this counts as unchecked.", "On 23 measured adiabatic ionisation energies of transition metals' compounds (small oxides, carbonyls, Cp compounds and three monofluorides), ωB97M-V is off by a mean of 0.22 eV (2.9%), which passes the limit of 5% that was set beforehand, as do its trends. It had no case like this one, so this counts as unchecked.", "On 36 measured adiabatic electron affinities of transition metals' compounds (mostly oxides and carbonyls, with only two halides), ωB97M-V is off by a mean of 0.20 eV (9.8%), which passes the limit of 12% that was set beforehand, as do its trends. It had no case like this one, so this counts as unchecked.", "On 14 measured vertical detachment energies (two thirds of them of metal halides' closed-shell anions), ωB97M-V is off by a mean of 0.13 eV (2.7%), but that is too few to judge. It gave no value for 1 more. Its mean signed error is -2.0%, and its largest is 0.22 eV. Its differences between related molecules are 17% off, and 5 of the 5 that are clearly not zero have the right sign. The other methods' mean errors are PBE0-D3(BJ) 11.1% on 14, r²SCAN-D4 15.0% on 14, B2GP-PLYP-D3(BJ) 5.4% on 14, CCSD(T) 1.2% on 14.", "On 16 measured thresholds of dissociative ionisation (of halomethanes, three hydrides and three carbonyls), ωB97M-V is off by a mean of 0.25 eV (2.1%), which passes the limit of 3% that was set beforehand, as do its trends. It had no case like this one, so this counts as unchecked.", "Vertical affinities and the other thresholds have no check of their own."], "check_of_the_search": "120 of these molecules, of up to 25 atoms, were drawn at random and calculated again from other starts, with twice the search. Of 63 main-group ones, 59 kept their ionisation energies and adiabatic affinity within 0.05 eV (about 0.5% of an ionisation energy), and in 1 a value changed by over 0.2 eV or only one search found the ion. Of 57 with a transition metal, 54 kept their ionisation energies and adiabatic affinity within 0.05 eV (about 0.5% of an ionisation energy), and in none a value changed by over 0.2 eV or only one search found the ion.", "check_in_a_second_code": "Psi4 1.11 repeated ωB97M-V's single points for 56 small molecules drawn at random, from its own first guess and with no search for the electronic state. Of 99 adiabatic ionisation energies and affinities, 88 agree within 0.02 eV (about 0.2% of an ionisation energy, or 1% of an affinity), and 9 differ by over 0.1 eV. In 8 of those Psi4's total energies are the higher, as they would be if it stopped in a higher state. The median difference is 0.3 meV. ", "doubts": ["Some of these results are doubtful; see the notes after them."], "ionisation": {"vertical_ionisation_energy": {"eV": {"ωB97M-V": 8.32, "PBE0-D3(BJ)": 8.33, "r²SCAN-D4": 8.38, "B2GP-PLYP-D3(BJ)": 8.47, "CCSD(T)": 8.5}, "agreement": "They agree on its sign, and span 0.18 eV (2% of ωB97M-V's).", "of_which_eV": {"spin–orbit": -0.21}}, "adiabatic_ionisation_energy": {"eV": {"ωB97M-V": 8.29, "PBE0-D3(BJ)": 8.31, "r²SCAN-D4": 8.35, "B2GP-PLYP-D3(BJ)": 8.43, "CCSD(T)": 8.46}, "agreement": "They agree on its sign, and span 0.17 eV (2% of ωB97M-V's).", "of_which_eV": {"zero-point": 0.01, "spin–orbit": -0.21}}, "the_ion's_relaxation_from_the_neutral's_structure_in_ωB97M-V_eV": -0.03, "the_orbital_that_is_emptied_in_ωB97M-V": {"percent_on": {"Pt 5d": 61, "Pt 6s": 25, "C 2p": 13}, "rms_radius_Å": 1.4, "without_that_electron_it_is_a": "doublet"}}, "attachment": {"adiabatic_electron_affinity": {"eV": {"ωB97M-V": 0.95, "PBE0-D3(BJ)": 0.86, "r²SCAN-D4": 0.86, "B2GP-PLYP-D3(BJ)": 0.78, "CCSD(T)": 0.91}, "agreement": "They agree on its sign, and span 0.17 eV (18% of ωB97M-V's).", "of_which_eV": {"zero-point": 0.1, "spin–orbit": 0.05}}, "anion's_vertical_detachment_energy": {"eV": {"ωB97M-V": 1.96, "PBE0-D3(BJ)": 1.91, "r²SCAN-D4": 1.83, "B2GP-PLYP-D3(BJ)": 1.99, "CCSD(T)": 1.89}, "agreement": "They agree on its sign, and span 0.16 eV (8% of ωB97M-V's).", "of_which_eV": {"spin–orbit": -0.12}}, "the_extra_electron's_orbital_in_the_relaxed_anion_in_ωB97M-V": {"percent_on": {"Pt 5d": 50, "C 2p": 38, "C 2s": 4}, "rms_radius_Å": 1.8, "note": "One of the two states is a broken-symmetry singlet, which can make this orbital too local.", "without_that_electron_it_is_a": "singlet"}, "notes": ["At the neutral's structure, PtMe2⁻ isn't bound in these calculations, so no vertical affinity is given."]}, "breaking": {"a_threshold_is": "The least energy that an electron has to bring, for two parts at rest in their lowest forms. An ion can appear later than that, since no barrier or rate of breaking is calculated, and attachment happens only at the molecule's resonances, which aren't calculated either. A negative threshold means that the step gives out energy. To break a bond into neutrals or an ion pair, an electron usually has to excite the molecule first, which can take several eV more than the energy given. Only the breaks that are listed were calculated, and another, such as one within a ligand or the loss of H2 or HX, may need less.", "breaks": [{"parts": [{"species": "PtMe", "name": "methylplatinum", "spins": {"PtMe": "doublet", "PtMe⁺": "singlet", "PtMe⁻": "singlet"}, "in_ωB97M-V_eV": {"adiabatic ionisation energy": 8.7, "adiabatic electron affinity": 1.21}}, {"species": "CH3", "name": "methyl radical", "spins": {"CH3": "doublet", "CH3⁺": "singlet", "CH3⁻": "singlet"}, "in_ωB97M-V_eV": {"adiabatic ionisation energy": 9.74, "adiabatic electron affinity": 0.05}}], "thresholds": [{"bond dissociation energy at 0 K": "PtMe2 → PtMe + CH3", "eV": {"ωB97M-V": 2.53, "PBE0-D3(BJ)": 2.67, "r²SCAN-D4": 2.81, "B2GP-PLYP-D3(BJ)": 2.77, "CCSD(T)": 2.78}, "agreement": "They agree on its sign, and span 0.28 eV (11% of ωB97M-V's).", "of_which_eV": {"zero-point": -0.19, "spin–orbit": -0.31}}, {"dissociative ionisation": "e⁻ + PtMe2 → PtMe⁺ + CH3 + 2 e⁻", "eV": {"ωB97M-V": 11.54, "PBE0-D3(BJ)": 11.78, "r²SCAN-D4": 11.92, "B2GP-PLYP-D3(BJ)": 11.91, "CCSD(T)": 11.88}, "agreement": "They agree on its sign, and span 0.38 eV (3% of ωB97M-V's).", "of_which_eV": {"zero-point": -0.22}, "dissociation_energy_of_PtMe2⁺_into_these_in_ωB97M-V_eV": 3.04}, {"dissociative ionisation": "e⁻ + PtMe2 → PtMe + CH3⁺ + 2 e⁻", "eV": {"ωB97M-V": 12.27, "PBE0-D3(BJ)": 12.66, "r²SCAN-D4": 12.96, "B2GP-PLYP-D3(BJ)": 12.54, "CCSD(T)": 12.59}, "agreement": "They agree on its sign, and span 0.69 eV (6% of ωB97M-V's).", "of_which_eV": {"zero-point": -0.15, "spin–orbit": -0.31}, "dissociation_energy_of_PtMe2⁺_into_these_in_ωB97M-V_eV": 3.97}, {"dissociative attachment": "e⁻ + PtMe2 → PtMe⁻ + CH3", "eV": {"ωB97M-V": 1.32, "PBE0-D3(BJ)": 1.28, "r²SCAN-D4": 1.19, "B2GP-PLYP-D3(BJ)": 1.19, "CCSD(T)": 1.12}, "agreement": "They agree on its sign, and span 0.20 eV (15% of ωB97M-V's).", "of_which_eV": {"zero-point": -0.22, "spin–orbit": 0.05}, "dissociation_energy_of_PtMe2⁻_into_these_in_ωB97M-V_eV": 2.28}, {"dissociative attachment": "e⁻ + PtMe2 → PtMe + CH3⁻", "eV": {"ωB97M-V": 2.48, "PBE0-D3(BJ)": 2.74, "r²SCAN-D4": 2.94, "B2GP-PLYP-D3(BJ)": 2.82, "CCSD(T)": 2.73}, "agreement": "They agree on its sign, and span 0.46 eV (19% of ωB97M-V's).", "of_which_eV": {"zero-point": -0.22, "spin–orbit": -0.31}, "dissociation_energy_of_PtMe2⁻_into_these_in_ωB97M-V_eV": 3.43}, {"ion pair": "e⁻ + PtMe2 → PtMe⁻ + CH3⁺ + e⁻", "eV": {"ωB97M-V": 11.06, "PBE0-D3(BJ)": 11.27, "r²SCAN-D4": 11.35, "B2GP-PLYP-D3(BJ)": 10.96, "CCSD(T)": 10.93}, "agreement": "They agree on its sign, and span 0.42 eV (4% of ωB97M-V's).", "of_which_eV": {"zero-point": -0.17, "spin–orbit": 0.05}}]}], "notes": ["In ωB97M-V the lowest dissociative ionisation here is e⁻ + PtMe2 → PtMe⁺ + CH3 + 2 e⁻, at 11.54 eV. It's the lowest in the other methods too.", "In ωB97M-V the lowest dissociative attachment here is e⁻ + PtMe2 → PtMe⁻ + CH3, at 1.32 eV. It's the lowest in the other methods too."]}, "structures": [{"species": "PtMe2", "spin": "singlet", "in_ωB97X-D3(BJ)": {"parts": [{"part": "Pt", "count": 1, "Hirshfeld_charge_e": 0.19}, {"part": "Me", "count": 2, "distances_Å": {"Pt–C": 1.971}, "Hirshfeld_charge_e": -0.1}], "angles_degrees": {"C–Pt–C": [102]}, "zero_point_energy_eV": 1.969, "atoms_Å": "Pt 0.000 0.000 0.000; C -1.837 0.681 0.211; H -1.913 1.718 -0.121; H -2.051 0.629 1.290; H -2.553 0.056 -0.328; C 0.272 0.141 -1.947; H -0.439 -0.485 -2.490; H 0.198 1.178 -2.280; H 1.293 -0.227 -2.131"}}, {"species": "PtMe2⁺", "spin": "doublet", "⟨S²⟩_in_ωB97M-V": 0.75, "starts_relaxed": {"by the learned potential": 22, "by DFT": 2}, "in_ωB97X-D3(BJ)": {"parts": [{"part": "Pt", "count": 1, "Hirshfeld_charge_e": 0.74, "Hirshfeld_spin": 0.88}, {"part": "Me", "count": 2, "distances_Å": {"Pt–C": 1.997}, "Hirshfeld_charge_e": 0.13, "Hirshfeld_spin": 0.06}], "angles_degrees": {"C–Pt–C": [102]}, "zero_point_energy_eV": 1.974, "atoms_Å": "Pt 0.000 0.000 0.000; C -1.863 0.679 0.231; H -1.900 1.709 -0.124; H -2.036 0.622 1.312; H -2.540 0.024 -0.317; C 0.269 0.143 -1.973; H -0.467 -0.493 -2.467; H 0.175 1.190 -2.260; H 1.289 -0.227 -2.132"}}, {"species": "PtMe2⁻", "spin": "doublet", "⟨S²⟩_in_ωB97M-V": 0.75, "spins_relaxed": ["doublet", "quartet"], "starts_relaxed": {"by the learned potential": 18, "by DFT": 3}, "in_ωB97X-D3(BJ)": {"parts": [{"part": "Pt", "count": 1, "Hirshfeld_charge_e": -0.18, "Hirshfeld_spin": 0.73}, {"part": "Me", "count": 2, "distances_Å": {"Pt–C": 2.07}, "Hirshfeld_charge_e": -0.41, "Hirshfeld_spin": 0.14}], "angles_degrees": {"C–Pt–C": [148]}, "zero_point_energy_eV": 1.865, "atoms_Å": "Pt 0.000 0.000 0.000; C -1.730 0.528 1.005; H -1.978 1.592 0.899; H -1.559 0.331 2.079; H -2.600 -0.068 0.696; C 1.010 -0.123 -1.802; H 0.513 -0.784 -2.526; H 1.165 0.858 -2.271; H 2.006 -0.551 -1.591"}}], "notes_on_the_results": {"doubts": ["The spin–orbit shift, which is only rough for a transition metal's ions, is 0.31 eV for e⁻ + PtMe2 → PtMe + CH3⁺ + 2 e⁻ (and over 0.3 eV for 2 more thresholds).", "In ωB97M-V, PtMe⁺ is a mixture of spins (⟨S²⟩ is 0.34, against 0.00 for a pure singlet), and no energy is corrected for that.", "The run of PtMe⁺ with spin–orbit coupling didn't converge in its own spin, so its values lack that shift.", "In ωB97M-V, PtMe2 at the anion's structure is a mixture of spins (⟨S²⟩ is 0.25, against 0.00 for a pure singlet), and no energy is corrected for that."]}, "run_times": ["ωB97X-D3(BJ) relaxations of a neutral species, with its vibrations, and its single points in four functionals and with spin–orbit coupling, and its ions at that structure, its Hartree–Fock orbitals and its dipole in small fields, in PySCF, 3 runs (4 to 9 atoms): 35 to 595 s each on 4 vCPUs (AMD EPYC).", "CCSD(T) in a quadruple-zeta basis, in PySCF, 8 runs (5 to 9 atoms): 140 to 853 s each on 8 vCPUs (AMD EPYC).", "search over the ions' shapes, conformers and spins, with the learned potential OrbMol-v2, 3 runs (4 to 9 atoms): 12 to 35 s each on 4 vCPUs (AMD EPYC, Intel Xeon).", "ωB97X-D3(BJ) relaxations of a cation, with its vibrations, and its single points in four functionals and with spin–orbit coupling, in PySCF, 3 runs (4 to 9 atoms): 17 to 575 s each on 4 vCPUs (AMD EPYC, Intel Xeon).", "ωB97X-D3(BJ) relaxations of an anion, with its vibrations, and its single points in four functionals and with spin–orbit coupling, in PySCF, 3 runs (4 to 9 atoms): 29 to 657 s each on 4 vCPUs (AMD EPYC).", "search over shapes, conformers and spins, with the learned potential OrbMol-v2 (5 atoms): 14 s on 4 vCPUs (AMD EPYC).", "CCSD(T) in a quadruple-zeta basis, in PySCF, 3 runs (4 atoms): 9 to 14 s each on 4 vCPUs (AMD EPYC).", "a repeat of two charges' ωB97M-V single points, for the orbital between them, in PySCF (9 atoms): 98 s on 4 vCPUs (AMD EPYC)."]}